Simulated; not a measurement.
{"formula": "HfTi3Ga4", "space_group": "Pmma", "property": "electric field gradients and quadrupole couplings", "method": {"name": "r²SCAN", "program": "dft", "known_error": "In our tests on 74 crystals, none a known magnet or with a U, 83 quadrupole couplings lay typically 10% from the measured ones, but small ones can be far off, and in four salts with nearly degenerate d orbitals Fe's Mössbauer splittings were mostly 1.6 to 3 times too large."}, "notes": ["The gradients are for atoms at rest. Vzz is the tensor's principal value of largest size. A coupling is the size of eQVzz/h, for the isotope's tabulated quadrupole moment Q (Stone, IAEA, INDC(NDS)-0833, 2021). A site's number counts its element's sites in the structure's order.", "Spin–orbit coupling is left out, which can move the gradients at and beside Hf. In our tests it moved some heavy elements' by next to nothing, and Bi's in Bi₂Se₃ by over half.", "The remaining notes are on the crystal's structure and ground state.", "r²SCAN can give a metal moments that are too large, or that the real one lacks, and can choose the wrong order."], "caution": "Some of these results are doubtful; see the notes after them.", "values": {"sites": {"Hf": {"Vzz_1e21_V_per_m2": 9.44, "asymmetry": 0.68, "isotope": "177Hf", "quadrupole_coupling_size_MHz": 769, "highest_NQR_line_MHz": 157}, "Ti1": {"Vzz_1e21_V_per_m2": 2.29, "asymmetry": 0.51, "isotope": "49Ti", "quadrupole_coupling_size_MHz": 13.7, "highest_NQR_line_MHz": 2.85}, "Ti2": {"Vzz_1e21_V_per_m2": 1.11, "asymmetry": 0.32, "isotope": "49Ti", "quadrupole_coupling_size_MHz": 6.62, "highest_NQR_line_MHz": 1.4}, "Ti3": {"Vzz_1e21_V_per_m2": -1.42, "asymmetry": 0.7, "isotope": "49Ti", "quadrupole_coupling_size_MHz": 8.48, "highest_NQR_line_MHz": 1.72}, "Ga1": {"Vzz_1e21_V_per_m2": -9.76, "asymmetry": 0.27, "Vzz_axis": "at 89° to its shortest bond (to Ga)", "isotope": "69Ga", "quadrupole_coupling_size_MHz": 40.3, "highest_NQR_line_MHz": 20.4}, "Ga2": {"Vzz_1e21_V_per_m2": 4.24, "asymmetry": 0.6, "Vzz_axis": "towards a neighbouring Ga", "isotope": "69Ga", "quadrupole_coupling_size_MHz": 17.5, "highest_NQR_line_MHz": 9.27}}}, "structure": {"cell": {"a": 9.249, "b": 5.758, "c": 4.879}, "sites": [["Hf", "2a", 0, 0, 0], ["Ti", "2b", 0, 0.5, 0], ["Ti", "2e", 0.25, 0, 0.3443], ["Ti", "2f", 0.25, 0.5, 0.3257], ["Ga", "4h", 0, 0.2603, 0.5], ["Ga", "4k", 0.25, 0.2585, 0.8361]], "relaxed_in": "r²SCAN", "starting_structure": "a calculated one from the Alexandria database"}, "ground_state": {"method": "r²SCAN", "program": "dft", "energy_above_hull_meV_per_atom": 88, "magnetic_order": "antiferromagnetic"}, "notes_on_the_results": {"notes": ["By Löwdin's projections, Ga1's p orbital along the axis of Vzz holds 1.00 electrons, and the two across it 0.73 each on average; Ga2's p orbital along the axis of Vzz holds 0.76 electrons, and the two across it 0.87 each on average. These counts move charge from anions to cations, so they compare only between sites with like neighbours, and to about 0.03 electron. In our tests such counts followed large changes of a gradient, but not always those of about 10%.", "At Hf, Ti1, Ti2 and Ti3, a coarser mesh of k-points may change the gradient by up to a quarter, or by 0.04 × 10²¹ V/m² where it is small.", "The gradients are those of the magnetic state, whose order, uneven filling of the orbitals or slight distortion can give a site a gradient or an asymmetry that the structure's symmetry forbids. Where it makes a site's atoms differ, the largest is given. Vzz runs from +4.03 to +4.24 at Ga2. An NQR line leaves out the hyperfine field of that order, which would split it.", "The remaining notes are on the crystal's structure and ground state.", "In its magnetic order, a distortion strains the crystal by up to 0.5% and shifts atoms by up to 0.06 Å, which is averaged out in the structure that is given."]}, "run_times": {"this_property": ["r²SCAN single point with electric field gradients, 2 runs (32 atoms, spin-polarised): 2.4 min (108 k-points) and 6.5 min (192 k-points) on 16 vCPUs (Intel Xeon).", "r²SCAN single point (32 atoms, 192 k-points, spin-polarised): 6.2 min on 16 vCPUs (Intel Xeon).", "Together these used 4.1 vCPU-hours."]}}